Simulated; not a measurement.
{"formula": "TiVWMn", "space_group": "F-43m", "property": "Bader charges", "method": {"name": "r²SCAN, with Bader's analysis of the density", "program": "our DFT code", "known_error": "In our tests on over 100 crystals, our DFT code's and VASP's mean charges of an element differed by 0.01 e in the median, and by about 0.3 e at most, in perchlorates, where our DFT code's match a calculation with all the electrons."}, "notes": ["A Bader charge is not an oxidation state: in a salt it's usually smaller, and in an alloy it also counts how the atoms share the space.", "Our own script averages the atoms' charges, and gives any maximum of the density on a bond between two like atoms of a non-metal or metalloid to those atoms.", "Electrons between the atoms, as in an electride, count as an atom's unless the density has a maximum there.", "The values leave out spin–orbit coupling.", "The remaining notes are on the crystal's structure and ground state.", "r²SCAN can give a metal moments that are too large, or that the real one lacks, and can choose the wrong order."], "structure": {"cell": {"a": 6.071}, "sites": [["Ti", "4a", 0, 0, 0], ["V", "4c", 0.25, 0.25, 0.25], ["W", "4b", 0.5, 0.5, 0.5], ["Mn", "4d", 0.75, 0.75, 0.75]], "relaxed_in": "r²SCAN", "starting_structure": "a calculated one from the Alexandria database"}, "values": {"mean_charges_e": {"Ti": 1.2, "V": 0.45, "W": -0.99, "Mn": -0.66}, "mean_basin_volumes_Å3": {"Ti": 9.8, "V": 11.5, "W": 20.3, "Mn": 14.3}}, "ground_state": {"method": "r²SCAN", "program": "our DFT code", "energy_above_hull_meV_per_atom": 126, "magnetic_order": "ferromagnetic"}, "run_times": {"this_property": ["Our DFT code, r²SCAN single point with Bader charges (4 atoms, 16×16×16 k-mesh, spin-polarised): 94 s on 4 vCPUs (Intel Xeon)."]}}